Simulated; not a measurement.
{"property": "capture of carriers at a defect's level", "host": "wurtzite ZnO", "formula": "ZnO", "space_group": "P6_3mc", "defect": "Ru on a site of Zn", "symbol": "Ru_Zn", "level": "(+3/+2)", "series": ["Capture at the levels of Ru_Zn in wurtzite ZnO", "Capture at the (+3/+2) level of Ru_Zn in wurtzite ZnO, alone and with a neighbouring defect", "Capture at the (+3/+2) level of defects on a site of Zn in wurtzite ZnO", "Capture at the (+3/+2) level of Ru on a cation's site, in several hosts"], "method": "Every value is calculated by DFT, and not measured, in our plane-wave PAW DFT code. Each is under its method's name: the screened hybrid HSE06; DD-r²SCAN, which is r²SCAN with a share of 1/ε∞ = 0.229 of unscreened exact exchange; the middle-range hybrid HISS; or plain r²SCAN, whose gap is too narrow. The cell has 140 sites, on r²SCAN's lattice, with one mean-value k-point and smooth cutoffs centred on 510 eV (HSE06 and HISS) and 540 eV (DD-r²SCAN and r²SCAN). Each charge's start came from a search of many sites, shapes and spins in r²SCAN and HSE06. HSE06 relaxed those starts. To find two states that a downhill path joins, one charge's structure is then given the other charge and relaxed. Each method relaxed both states at those spins, and followed each along the line through the minima, with closed shells kept unpolarised. Lower electronic states were searched for at both minima's structures, and not at the other points. The points take a looser SCF tolerance than the default, which moved a test's energy by under 0.2 meV. Where the carrier leaves its orbital on the defect, the difference of the two curves is extended as a straight line. Levels have Kumagai and Oba's correction (Phys. Rev. B 89, 195205), and count from that method's own band edges. The ions beyond the cell are added, as a second vibration that a point charge displaces, to the relaxation energies, Huang–Rhys factors, light, barriers and cross-sections. Cross-sections follow Alkauskas, Yan and Van de Walle (Phys. Rev. B 90, 075202), on each method's anharmonic curves. All take HSE06's electron–phonon coupling with the bands within 26 meV of the edge, uncorrected for the cell's charge, and a point charge's Sommerfeld factor at HSE06's harmonic mean mass. That analysis is by our own code. There is no spin–orbit coupling, dispersion term, vibrational entropy or narrowing of the gap by vibrations.", "lab_check": {"result": "This kind missed most of the marks that were set before it was compared with measurements. Only its levels passed. The figures are HSE06's, mostly for Si, Ge and GaN, and no gate oxide or silicon nitride was checked.", "levels": "Passed in HSE06 and DD-r²SCAN, and missed in the other two. 55 of 57 were found, and missed by 0.13 eV on average (10% of the gap), and by up to 0.67. DD-r²SCAN's missed by 0.13, HISS's by 0.18 and r²SCAN's by 0.28. Differences within a host missed by 0.14 eV, which is 90% of their mean size, though those over 0.2 eV had the right sign in 93% of pairs. The only three in oxides (Ga₂O₃ and ZnO) were all about 0.4 eV too shallow (34 to 71% of their depth). HSE06's gaps of GaN and AlN are 8% too narrow, and the other hybrids' 5 to 16% too wide. Oxides' gaps may be further off.", "relaxation_energies": "Missed. 20 were too large by 0.17 eV on average (53% of the measured mean), as an offset and not a factor, and the other hybrids' were larger still. In GaN about 0.07 eV of that comes from how the measured ones are defined. Changes within a host were good to 28%, and those over 0.1 eV had the right sign in 96% of pairs. Ten phonon energies were 37% too low, largely as they leave out the ions beyond the cell.", "light": "Missed. All 16 energies were too low, by 0.45 eV on average (17%; DD-r²SCAN's missed by 12% and HISS's by 11%) and by up to 1.3 in ZnO, though changes over 0.2 eV within a host all had the right sign. Ten widths in GaN were within 11% on average, but their order was unreliable.", "cross_sections": "Missed badly. 30 of 44 got a value. The 16 that release under three times their relaxation energy were off by a median factor of 10, and by up to 10⁵. The other 14 were off by a median factor of about 6,000, and by up to 10¹⁰ or more, nearly all too low, as were all 7 at attractive centres.", "barriers": "Missed. The cross-sections' own had a value for only 11, which missed by 0.02 eV on average, or as much as their size. Of the 16 classical barriers on the curves, 8 were under 0.1 eV, and the rest were 0.12 to 2.3 eV. So a high barrier or a small cross-section here doesn't show that the real capture is slow."}, "known_error": "A random sample, of 69 levels of 25 defects, was repeated in HSE06 in a cell about twice as large, at one k-point. In gaps over 2 eV the levels moved by 0.3% of the gap on average, the relaxation energies by 1.5% of their mean and the barriers by 5% of theirs. In narrower gaps those were 1.3%, 7% and 27%, the last mostly in a few cases. Cross-sections typically moved under twofold, but at worst by over 10⁵ (in Ge). By the later, fuller set of those repeats, about one in nine distances between the minima, and one in seven Huang–Rhys factors, moved by 10% or more. Searching 26 crossings in all coordinates changed their barriers by about 20% of their mean, and lowered 5 by over 0.1 eV. In a small cell, VASP's HSE06 repeated 172 sums of the two relaxation energies to 0.3% of their mean in the wider gaps, and to 0.5% in the narrower. In one more it ended in another electronic state, and was 55% higher. A barrier that rests on an extended curve is rough. Searching 47 defects again, with three times the random moves, found a state that was over 0.1 eV lower at 5 of their 154 stable charges (3%), all in oxides.", "definitions": "Q is the mass-weighted distance along the straight line from the higher charge's minimum (x = 0) to the lower's (x = 1). A charge's relaxation energy is its energy at the other's structure above its own minimum. Its phonon energy is from the cell's curvature along Q about that minimum, and its Huang–Rhys factor counts the phonons in its relaxation. A barrier on the curves is the least classical energy at which the two states meet, with the carrier at its band's edge. Tunnelling or a crossing off the line can make a real activation energy far lower, and a repulsive centre's field adds to it. Marcus's is (released − λ)²/4λ, for the mean relaxation energy λ, where the two are within twofold. A capture is inverted if it releases more than the final charge's relaxation energy. Light's energies are vertical ones, between the level and that band's edge. They're given where they lie in the gap and both charges keep the carrier on the defect, and don't show that it glows. A width is at half height, for a Gaussian. It takes one vibration along the line for all those in the cell, and so is narrower than they would give wherever soft and stiff ones both take part. A cross-section is for direct capture by many phonons alone, into one final structure, and is the coefficient over √(3kT/m), with the density-of-states mass. It leaves out capture through excited or hydrogen-like states, other vibrations, Auger capture and light, so a real one can be far larger. The carrier is taken to be in its band, though many oxides trap holes by themselves. A host's atom between the sites, with an empty site beside it, has sometimes just swung aside by about 1 Å, with its bonds whole. A small v is a vacancy.", "notes_with_values_in_HSE06_unless_they_name_another_method": ["Some of these results are doubtful; see the notes after them."], "band_gap_eV": {"HSE06": 2.54, "DD-r²SCAN": 3.35, "HISS": 3.46, "r²SCAN": 1.26}, "level_above_valence_band_eV": {"HSE06": 0.22, "DD-r²SCAN": 0.6, "HISS": 0.47, "r²SCAN": -0.31}, "distance_between_the_minima_u½Å": {"HSE06": 2.34, "DD-r²SCAN": 2.37, "HISS": 2.4, "r²SCAN": 2.05}, "longest_move_of_an_atom_Å": {"HSE06": 0.16, "DD-r²SCAN": 0.16, "HISS": 0.16, "r²SCAN": 0.13}, "part_of_each_relaxation_energy_from_ions_beyond_the_cell_eV": 0.21, "states": [{"charge": 3, "net_spin_μB": 1, "structure_in_HSE06": "One Ru lies 0.33 Å from a 4-fold site of Zn, with 5 O at 1.76 to 2.08 Å. Of the host's other atoms, these have drawn apart: O–Zn from 1.98 to 3.30 Å.", "relaxation_is_a_rough_one_from_an_extended_curve_in": "r²SCAN", "relaxation_energy_eV": {"HSE06": 0.77, "DD-r²SCAN": 0.8, "HISS": 0.87, "r²SCAN": 0.58}, "phonon_energy_meV": {"HSE06": 30, "DD-r²SCAN": 30, "HISS": 32, "r²SCAN": 28}, "Huang_Rhys_factor": {"HSE06": 22.0, "DD-r²SCAN": 23.0, "HISS": 24.0, "r²SCAN": 16.0}}, {"charge": 2, "net_spin_μB": 0, "structure_in_HSE06": "One Ru lies 0.34 Å from a 4-fold site of Zn, with 5 O at 1.87 to 2.12 Å. Of the host's other atoms, these have drawn apart: O–Zn from 1.98 to 3.17 Å.", "relaxation_energy_eV": {"HSE06": 0.86, "DD-r²SCAN": 0.9, "HISS": 0.97, "r²SCAN": 0.68}, "phonon_energy_meV": {"HSE06": 32, "DD-r²SCAN": 33, "HISS": 34, "r²SCAN": 31}, "Huang_Rhys_factor": {"HSE06": 23.0, "DD-r²SCAN": 24.0, "HISS": 25.0, "r²SCAN": 18.0}}], "electron_capture": {"reaction": "Ru_Zn(+3) + e⁻ → Ru_Zn(+2)", "centre": "attractive", "energy_released_eV": {"HSE06": 2.32, "DD-r²SCAN": 2.75, "HISS": 2.99, "r²SCAN": 1.57}, "barrier_rests_on_an_extended_curve_in": "DD-r²SCAN and r²SCAN", "Marcus's_barrier_eV": {"HSE06": 0.7, "DD-r²SCAN": 1.06, "HISS": 1.16, "r²SCAN": 0.36}, "emitted_light_eV": {"HSE06": 1.46, "DD-r²SCAN": 1.85, "HISS": 2.02, "r²SCAN": 0.89}, "its_width_at_0_K_eV": {"HSE06": 0.45, "DD-r²SCAN": 0.45, "HISS": 0.47, "r²SCAN": 0.41}, "doubts_on_the_cross_section": "An attractive centre often captures much faster through its hydrogen-like states.", "direct_multiphonon_cross_section_at_300_K_cm²": {"HSE06": 3.2e-21, "DD-r²SCAN": 2.8e-24, "HISS": "under 1e-24", "r²SCAN": 4.9e-18}, "in_HSE06": {"coupling_eV_per_u½Å": 0.005, "coupling_taken_at": "Ru_Zn(+2)", "Sommerfeld_factor_at_300_K": 27.0, "coefficient_at_300_K_cm³_per_s": 7.5e-14, "cross_section_cm²": {"150 K": 2e-22, "450 K": 3.9e-20}, "its_activation_energy_near_300_K_eV": 0.15}}, "hole_capture": {"reaction": "Ru_Zn(+2) + h⁺ → Ru_Zn(+3)", "centre": "repulsive", "energy_released_eV": {"HSE06": 0.22, "DD-r²SCAN": 0.6, "HISS": 0.47, "r²SCAN": -0.31}, "barrier_on_the_curves_eV": {"DD-r²SCAN": 0.01, "HISS": 0.05}, "Marcus's_barrier_eV": {"HSE06": 0.11, "DD-r²SCAN": 0.02, "HISS": 0.06, "r²SCAN": 0.35}, "absorbed_light_that_frees_the_carrier_eV": {"HSE06": 1.08, "DD-r²SCAN": 1.5, "HISS": 1.44, "r²SCAN": 0.37}, "doubts_on_the_cross_section": "A point charge overstates the repulsion of so heavy or weakly screened a carrier.", "direct_multiphonon_cross_section_at_300_K_cm²": {"HSE06": 3e-23, "DD-r²SCAN": 1.2e-21, "HISS": 2.6e-22, "r²SCAN": "under 1e-24"}, "its_range_among_the_hybrids_in_decades": 1.6, "in_HSE06": {"coupling_eV_per_u½Å": 0.0042, "coupling_taken_at": "Ru_Zn(+3)", "Sommerfeld_factor_at_300_K": 7.1e-06, "coefficient_at_300_K_cm³_per_s": 2.7e-16, "cross_section_cm²": {"150 K": "under 1e-24", "450 K": 3.8e-22}, "its_activation_energy_near_300_K_eV": 0.18}}, "agreement_between_methods": {"the_level_lies": {"in the gap's lower half": "HSE06, DD-r²SCAN and HISS", "outside the gap": "r²SCAN"}, "the_lower_barrier_on_the_curves_is": {"the hole's": "HSE06, DD-r²SCAN and HISS", "the electron's": "r²SCAN"}, "the_electron's_capture_is": {"inverted": "HSE06, DD-r²SCAN, HISS and r²SCAN"}, "the_hole's_capture_is": {"not inverted": "HSE06, DD-r²SCAN, HISS and r²SCAN"}, "range_of_λ_among_the_hybrids_as_percent_of_its_mean": 13}, "atoms_in_HSE06": {"orbital_that_takes_the_carrier": "By Löwdin's projections at x = 0.5 and one k-point, which can make like atoms differ, it has 65% on Ru1 (mostly d), 12% on O1 (mostly p) and 6% on O4 (mostly p), and 1% on the half of the atoms that is furthest from the defect.", "bonds_and_near_distances_that_change_most_Å_from_+3_to_+2": ["Zn1–O1 2.371 → 2.113", "O1–Ru1 1.763 → 1.868", "O1–Zn3 2.170 → 2.068", "Zn4–O1 2.169 → 2.069", "O4–Ru1 2.008 → 2.087", "O2–Zn2 2.132 → 2.066"], "columns": "atom | place at x = 0, in Å from the defect's middle | move to x = 1, in Å | moments at x = 0 and 1, in μB | Bader charges likewise", "nearest_atoms": ["Ru1 | 0.00 0.00 0.00 | 0.00 -0.05 -0.02 | 0.70 0.00 | 2.04 1.77", "O1 | 0.00 1.76 -0.12 | 0.00 0.04 -0.10 | 0.15 0.00 | -1.00 -1.13", "O2 | 1.55 -0.97 -0.18 | 0.06 -0.01 -0.04 | 0.01 0.00 | -1.07 -1.13", "O3 | -1.55 -0.97 -0.18 | -0.06 -0.01 -0.04 | 0.01 0.00 | -1.07 -1.13", "O4 | 0.00 -0.06 2.01 | 0.00 0.01 0.06 | 0.05 0.00 | -1.19 -1.23", "O5 | 0.00 -0.04 -2.08 | 0.00 -0.02 -0.06 | 0.00 0.00 | -1.22 -1.24", "Zn1 | 0.00 1.88 -2.48 | 0.00 0.02 0.16 | 0.01 0.00 | 1.31 1.31", "Zn2 | 3.36 0.00 0.39 | -0.03 -0.01 -0.01 | 0.00 0.00 | 1.32 1.32", "Zn3 | 1.79 2.86 0.42 | -0.09 -0.06 -0.03 | 0.00 0.00 | 1.32 1.32", "Zn4 | -1.79 2.86 0.42 | 0.09 -0.06 -0.03 | 0.00 0.00 | 1.32 1.32"]}, "curves_in_HSE06": {"columns": "x | Q in u½Å | the cell's energy in eV above its own minimum, of Ru_Zn(+3) | of Ru_Zn(+2). Brackets mark a point that the curve leaves out, as one charge's electrons are changing their state there or before it, and a dash one that wasn't obtained.", "points": ["-2.00 | -4.68 | 2.615 | (5.240)", "-1.50 | -3.50 | 1.413 | (3.842)", "-1.00 | -2.34 | 0.612 | 2.554", "-0.50 | -1.16 | 0.146 | 1.441", "0.00 | 0.00 | 0.000 | 0.651", "0.25 | 0.58 | 0.036 | 0.369", "0.50 | 1.17 | 0.141 | 0.166", "0.75 | 1.75 | 0.316 | 0.042", "1.00 | 2.34 | 0.558 | 0.000", "1.46 | 3.41 | (1.090) | 0.149", "1.91 | 4.47 | – | 0.623", "2.34 | 5.46 | – | 1.436", "2.74 | 6.41 | – | 2.653"]}, "host_crystal": {"primitive_cell_Å": ["3.2354 0.0000 0.0000", "-1.6177 2.8020 0.0000", "0.0000 0.0000 5.2115"], "supercell_matrix": [[2, 4, -1], [1, -3, -1], [-4, -3, -1]], "nearest_image_Å": 12.4, "means_over_directions_in_r²SCAN": {"optical_permittivity": 4.36, "static_permittivity": 9.08, "mean_longitudinal_optical_phonon_meV": 70}, "masses_of_one_band_and_valley_in_HSE06": {"electron": {"density_of_states": 0.25, "harmonic_mean": 0.25}, "hole": {"density_of_states": 1.7, "harmonic_mean": 0.7}}}, "notes_on_the_results": {"notes_with_values_in_HSE06_unless_they_name_another_method": ["In r²SCAN the level lies outside the gap, so one of the two charges would give up its carrier to a band."]}, "run_times": ["HSE06 relaxation and search for lower electronic states in our DFT code, 3 runs (140 atoms): 27 to 36 s each on one H100.", "HSE06 in our DFT code: both charges' relaxations, the points of both curves, and the searches for lower electronic states (140 atoms): 227 s on one H100.", "HSE06 relaxation of the perfect supercell, and band edges in the primitive cell, in our DFT code (140 atoms): 13 s on one H200.", "HSE06 electron–phonon couplings with the band edges in our DFT code (140 atoms): 114 s on one H100.", "DD-r²SCAN in our DFT code: both charges' relaxations, the points of both curves, and the searches for lower electronic states (140 atoms): 293 s on one H100.", "DD-r²SCAN relaxation of the perfect supercell, and band edges in the primitive cell, in our DFT code (140 atoms): 17 s on one H200.", "HISS in our DFT code: both charges' relaxations, the points of both curves, and the searches for lower electronic states (140 atoms): 280 s on one H100.", "HISS relaxation of the perfect supercell, and band edges in the primitive cell, in our DFT code (140 atoms): 26 s on one H200.", "r²SCAN in our DFT code: both charges' relaxations, the points of both curves, and the searches for lower electronic states (140 atoms): 956 s on 32 vCPUs (AMD EPYC 9755).", "r²SCAN relaxation of the perfect supercell, and band edges in the primitive cell, in our DFT code (140 atoms): 12 s on 32 vCPUs (AMD EPYC)."]}